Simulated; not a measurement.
{"formula": "MnAuTe2", "space_group": "P2_1/m", "property": "plasma frequency and Fermi velocity", "method": {"name": "r²SCAN+rVV10", "program": "The DFT code and BoltzTraP2 26.3.1", "known_error": "In our tests on 28 metals, its plasma frequencies missed the measured ones by 13% in the median and were mostly too high, most of all in the magnets Fe and FeSn, at 1.7 and 2.6 times the measured."}, "notes": ["BoltzTraP2 interpolated the bands from 358 irreducible k-points. The sums over the Fermi surface are at 300 K, without spin–orbit coupling. The plasma frequency is Drude's, unscreened. All electrons are taken to have one mean free path λ, which isn't calculated. Correlations that make electrons heavier are left out.", "These are the figures of the magnetic order that is given, and can change much with that order.", "The remaining notes are on the crystal's structure and ground state.", "r²SCAN+rVV10 can give a metal moments that are too large, or that the real one lacks, and can choose the wrong order."], "structure": {"cell": {"a": 6.873, "b": 4.008, "c": 8.56, "beta": 108.59}, "sites": [["Mn", "2e", 0.2441, 0.25, 0.0096], ["Au", "2e", 0.8334, 0.25, 0.495], ["Te", "2e", 0.6628, 0.25, 0.1779], ["Te", "2e", 0.8467, 0.25, 0.8019]], "relaxed_in": "r²SCAN+rVV10", "starting_structure": "a calculated one from the Alexandria database"}, "values": {"plasma_frequency_eV": 2.57, "rms_fermi_velocity_1e5_m_per_s": 4.8, "resistivity_times_mean_free_path_1e-16_ohm_m2": 38.1, "lowest_plasma_frequency_eV": 0.44, "highest_plasma_frequency_eV": 3.32, "resistivity_times_mean_free_path_along_best_axis_1e-16_ohm_m2": 22.3, "resistivity_times_mean_free_path_along_worst_axis_1e-16_ohm_m2": 963}, "ground_state": {"method": "r²SCAN+rVV10", "program": "dft", "energy_above_hull_meV_per_atom": 108, "magnetic_order": "antiferromagnetic"}, "notes_on_the_results": {"notes": ["The plasma frequency is 3.32 eV along b, 2.93 along a and 0.44 normal to the ab plane, with a root mean square of 2.57. On their own k-mesh, these sums have 0.31 states per eV and atom at the Fermi level.", "The resistivity times λ is 22.3 × 10⁻¹⁶ Ω m² along b, 30.4 along a and 963 normal to the ab plane, with a harmonic mean of 38.1."]}, "run_times": {"this_property": ["r²SCAN+rVV10 single point with band energies, 5 runs (16 atoms, 192 k-points, spin-polarised): from 28 s (bands at 50 k-points) to 7.4 min (bands at 320 k-points) on 16 vCPUs, summing to 15 min.", "BoltzTraP2, band interpolation and Boltzmann transport, 3 runs (16 atoms, 16 bands): from 4 s (50 irreducible k-points) to 5 s (358 irreducible k-points) on 4 vCPUs (AMD EPYC), summing to 14 s.", "Together these used 3.9 vCPU-hours."]}}